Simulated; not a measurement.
{"material": "amorphous Ga₀.₉Zr₀.₁O₁.₅₅ on 4H-SiC", "family": "amorphous insulators on GaN and silicon carbide", "design": {"channel": "4H-SiC", "host": "Ga", "guest": "Zr", "share": 0.1, "nitrogen": 0}, "what": "one cell of amorphous Ga₀.₉Zr₀.₁O₁.₅₅", "formula": "Ga42Zr5O73", "method": "Quenched from the melt with the learned potential PET-MAD, which also gave the vibrations, and relaxed with its cell in r²SCAN (our DFT code). The gap with vibrations is from one snapshot, so its difference from the gap at rest is noisy. A gap is at Γ. It passes over one filled level for every 20 anions, and up to as many empty ones that are spread over fewer than ten atoms. The optical permittivity is from r²SCAN in VASP.", "check_against_measurements": {"summary": "Barriers for holes were compared with 18 photoemission values from three groups, mostly of simple oxides on GaN. A change of insulator within one group's values was 0.63 eV off, against 1.03 eV for predicting no change, but among the metal oxides alone it was hardly better than predicting no change. Barriers for electrons failed the same check (1.6 eV off, no better than no change), and oxynitrides, the interface's own dipole and the other properties are unchecked.", "properties": {"barrier for holes": {"bar": "missed, with an error in a change of 0.63 eV, where 0.5 was allowed and predicting no change gives 1.03", "least_change_taken_as_resolved": "0.65 eV"}}, "failed": {"barrier for electrons": "an error in a change of 1.63 eV, against a bar of 0.50 and 1.60 for predicting no change"}}, "known_limit": "Against 12 measured cases on GaN and SiC, ten of this method's conduction edges were within about 0.8 eV, as often high as low. MgO's was about 3 eV too low, and that of an oxide of Al and Ti 1.5 eV too high. So a change in the barrier for electrons between insulators was no better than predicting none.", "caveats": ["By our own rule, a cell is partly crystallised if its cations' strongest Bragg peak is over half a perfect crystal's. Glassy ones have 0.15 to 0.4 of it, and some lie between.", "The hybrid's gaps of these glasses can miss those of real films by about 2 eV either way. Silica's is 9.9 eV against a measured 8.9 (Afanas'ev and Stesmans, 2000), and MgO's barriers on GaN are 2.3 eV for holes and 0.1 for electrons, against a measured 1.2 and 2.8 (Supardan and colleagues, 2019)."], "quench_ps": 15.0, "partly_crystallised": false, "density_g_cm3": 4.987, "optical_permittivity_zz": 3.527, "gap_ev": {"r2scan": 3.018, "hse06": 4.131, "dielectric_dependent_pbe0": 5.201, "dielectric_dependent_pbe0_with_vibrations": 4.936}, "cations": {"Ga": {"anions_around": 4.476, "median_bond_angstrom": 1.88}, "Zr": {"anions_around": 6.6, "median_bond_angstrom": 2.147}}, "largest_force_left_ev_angstrom": 0.052, "structure_from_learned_potential": {"lattice_angstrom": [[11.522, 0.0, 0.0], [0.0, 11.522, 0.0], [0.0, 0.0, 11.522]], "sites_fractional": [["O", 0.5427, 0.5159, 0.1271], ["O", 0.3259, 0.0574, 0.1226], ["O", 0.354, 0.4878, 0.5341], ["O", 0.5739, 0.8775, 0.8246], ["O", 0.0243, 0.4924, 0.5501], ["Ga", 0.42, 0.8623, 0.3584], ["Ga", 0.8006, 0.723, 0.056], ["O", 0.9295, 0.4104, 0.2993], ["O", 0.7361, 0.9609, 0.2936], ["O", 0.3832, 0.7646, 0.7342], ["O", 0.1415, 0.0903, 0.9709], ["O", 0.4662, 0.0487, 0.7234], ["Ga", 0.4668, 0.751, 0.5975], ["O", 0.9794, 0.4816, 0.8237], ["Ga", 0.6533, 0.2622, 0.9903], ["O", 0.4127, 0.9264, 0.961], ["Ga", 0.6099, 0.5412, 0.9808], ["O", 0.3828, 0.6274, 0.2826], ["O", 0.1493, 0.7031, 0.6374], ["Ga", 0.6656, 0.1345, 0.2293], ["Ga", 0.4652, 0.0705, 0.0355], ["Zr", 0.8479, 0.241, 0.7533], ["Ga", 0.6483, 0.9046, 0.4527], ["Ga", 0.0315, 0.4109, 0.1844], ["Ga", 0.1978, 0.7401, 0.4931], ["O", 0.1883, 0.46, 0.6891], ["O", 0.1791, 0.4328, 0.2485], ["O", 0.8224, 0.1649, 0.2076], ["Ga", 0.6587, 0.5454, 0.5589], ["O", 0.2124, 0.3182, 0.4537], ["Zr", 0.1265, 0.0723, 0.8044], ["O", 0.0153, 0.9392, 0.8649], ["O", 0.0875, 0.8454, 0.4414], ["Ga", 0.2281, 0.5856, 0.2551], ["O", 0.7007, 0.6204, 0.6924], ["Ga", 0.8993, 0.1829, 0.0638], ["Zr", 0.1172, 0.6611, 0.0257], ["O", 0.1935, 0.0646, 0.4533], ["O", 0.7085, 0.0254, 0.548], ["O", 0.5679, 0.0251, 0.1588], ["Ga", 0.7932, 0.1398, 0.4753], ["Ga", 0.4066, 0.9194, 0.7955], ["Ga", 0.9327, 0.505, 0.4228], ["Ga", 0.8857, 0.0139, 0.2478], ["O", 0.6831, 0.8371, 0.0432], ["Ga", 0.4974, 0.3754, 0.1933], ["O", 0.4981, 0.9894, 0.425], ["O", 0.6099, 0.2699, 0.1449], ["O", 0.5337, 0.6316, 0.5052], ["O", 0.0067, 0.2281, 0.8217], ["Ga", 0.5425, 0.814, 0.9672], ["O", 0.7758, 0.4083, 0.761], ["Ga", 0.0373, 0.3766, 0.9291], ["Ga", 0.909, 0.9545, 0.7516], ["Ga", 0.4302, 0.6393, 0.1173], ["O", 0.1739, 0.1859, 0.2265], ["O", 0.7679, 0.7846, 0.4803], ["O", 0.1961, 0.3425, 0.9204], ["O", 0.3654, 0.173, 0.932], ["O", 0.3512, 0.7891, 0.4873], ["Ga", 0.1857, 0.4652, 0.5212], ["Ga", 0.2485, 0.3391, 0.7713], ["O", 0.2769, 0.6063, 0.0837], ["Ga", 0.0487, 0.9986, 0.4894], ["O", 0.2409, 0.9316, 0.7762], ["O", 0.5047, 0.6578, 0.9601], ["O", 0.8075, 0.2591, 0.9571], ["O", 0.4189, 0.2124, 0.5499], ["O", 0.6268, 0.2132, 0.7397], ["O", 0.4108, 0.3332, 0.7502], ["Ga", 0.7973, 0.7368, 0.6323], ["O", 0.8021, 0.0725, 0.7795], ["O", 0.1917, 0.5989, 0.4188], ["O", 0.0257, 0.2853, 0.0717], ["Ga", 0.0204, 0.9126, 0.033], ["Ga", 0.8301, 0.5553, 0.8025], ["O", 0.5695, 0.8061, 0.3344], ["O", 0.6526, 0.1839, 0.3843], ["Ga", 0.4728, 0.1844, 0.8094], ["O", 0.923, 0.0603, 0.4068], ["O", 0.5857, 0.4132, 0.6061], ["O", 0.1477, 0.665, 0.8536], ["O", 0.4708, 0.4009, 0.3485], ["O", 0.5912, 0.396, 0.9138], ["Ga", 0.2206, 0.7708, 0.7619], ["Ga", 0.262, 0.0648, 0.2899], ["O", 0.0357, 0.5043, 0.0512], ["Ga", 0.7793, 0.6814, 0.3575], ["Ga", 0.4998, 0.1462, 0.4273], ["Ga", 0.636, 0.8688, 0.1978], ["Ga", 0.4372, 0.5456, 0.4068], ["O", 0.7877, 0.8637, 0.7216], ["O", 0.8498, 0.2369, 0.5833], ["O", 0.9521, 0.7574, 0.0261], ["Ga", 0.2551, 0.1862, 0.5368], ["Ga", 0.2725, 0.3052, 0.2961], ["O", 0.5811, 0.8576, 0.5996], ["O", 0.7595, 0.5985, 0.9515], ["Ga", 0.0622, 0.5717, 0.7075], ["O", 0.2898, 0.9046, 0.2753], ["O", 0.3738, 0.1745, 0.333], ["O", 0.9157, 0.0267, 0.0708], ["O", 0.0221, 0.0113, 0.648], ["O", 0.4517, 0.8012, 0.1292], ["Ga", 0.4353, 0.365, 0.5891], ["Zr", 0.2343, 0.2122, 0.0515], ["O", 0.3553, 0.3184, 0.1475], ["O", 0.9377, 0.6595, 0.3628], ["O", 0.579, 0.1315, 0.9382], ["Ga", 0.3107, 0.8918, 0.1031], ["O", 0.2153, 0.1948, 0.6935], ["O", 0.7668, 0.5405, 0.4436], ["Ga", 0.0289, 0.7757, 0.3058], ["Ga", 0.6221, 0.3708, 0.7554], ["Zr", 0.6469, 0.9945, 0.7161], ["O", 0.1161, 0.6877, 0.2099], ["O", 0.1713, 0.8448, 0.0394], ["O", 0.7434, 0.7135, 0.2085], ["O", 0.9185, 0.6579, 0.7082], ["O", 0.9955, 0.9016, 0.2207]]}, "structure_after_r2scan": {"lattice_angstrom": [[11.458, -0.013, 0.053], [-0.013, 11.474, -0.135], [0.053, -0.135, 11.532]], "sites_fractional": [["O", 0.5421, 0.5202, 0.1255], ["O", 0.3239, 0.0581, 0.1151], ["O", 0.3526, 0.4865, 0.5416], ["O", 0.5836, 0.8839, 0.8254], ["O", 0.0235, 0.4982, 0.5503], ["Ga", 0.4206, 0.8544, 0.3533], ["Ga", 0.8084, 0.7248, 0.0552], ["O", 0.9344, 0.4054, 0.3046], ["O", 0.7444, 0.9509, 0.3002], ["O", 0.3907, 0.7582, 0.7353], ["O", 0.1214, 0.0776, 0.9907], ["O", 0.4653, 0.0432, 0.7199], ["Ga", 0.4689, 0.75, 0.5942], ["O", 0.9756, 0.4798, 0.8257], ["Ga", 0.646, 0.2662, 0.9881], ["O", 0.4216, 0.9253, 0.9636], ["Ga", 0.6122, 0.5446, 0.9801], ["O", 0.3839, 0.6405, 0.2838], ["O", 0.1538, 0.6991, 0.6388], ["Ga", 0.6704, 0.1529, 0.2322], ["Ga", 0.4719, 0.0612, 0.0552], ["Zr", 0.8584, 0.2427, 0.7589], ["Ga", 0.651, 0.9024, 0.4514], ["Ga", 0.0333, 0.4102, 0.187], ["Ga", 0.1977, 0.7378, 0.4942], ["O", 0.1833, 0.4549, 0.6917], ["O", 0.1867, 0.4315, 0.2368], ["O", 0.8286, 0.1676, 0.215], ["Ga", 0.6556, 0.5396, 0.5572], ["O", 0.2102, 0.3199, 0.4488], ["Zr", 0.1451, 0.0706, 0.8119], ["O", 0.0223, 0.9377, 0.8595], ["O", 0.0865, 0.8425, 0.4464], ["Ga", 0.2307, 0.5865, 0.2507], ["O", 0.7001, 0.6176, 0.6899], ["Ga", 0.8977, 0.1772, 0.0649], ["Zr", 0.1173, 0.6637, 0.0273], ["O", 0.1947, 0.0649, 0.4479], ["O", 0.7069, 0.0297, 0.5451], ["O", 0.5841, 0.031, 0.1626], ["Ga", 0.7956, 0.1433, 0.478], ["Ga", 0.4142, 0.9149, 0.7969], ["Ga", 0.9325, 0.5078, 0.4235], ["Ga", 0.8881, 0.0135, 0.251], ["O", 0.6901, 0.8391, 0.0448], ["Ga", 0.4899, 0.3786, 0.1793], ["O", 0.4995, 0.9851, 0.4204], ["O", 0.6177, 0.2823, 0.1476], ["O", 0.5314, 0.6248, 0.5024], ["O", 0.014, 0.2304, 0.8306], ["Ga", 0.5532, 0.8161, 0.9642], ["O", 0.7734, 0.404, 0.7641], ["Ga", 0.0355, 0.3832, 0.9354], ["Ga", 0.9176, 0.9572, 0.7472], ["Ga", 0.4328, 0.646, 0.1183], ["O", 0.176, 0.189, 0.2266], ["O", 0.7691, 0.7806, 0.4808], ["O", 0.1944, 0.3533, 0.9288], ["O", 0.3013, 0.1529, 0.8835], ["O", 0.3519, 0.7891, 0.4873], ["Ga", 0.1833, 0.4634, 0.5247], ["Ga", 0.2388, 0.3343, 0.7767], ["O", 0.2807, 0.6092, 0.0822], ["Ga", 0.0514, 0.9993, 0.4903], ["O", 0.2476, 0.9232, 0.7831], ["O", 0.5083, 0.6622, 0.9599], ["O", 0.8004, 0.2473, 0.9591], ["O", 0.4142, 0.213, 0.5476], ["O", 0.6199, 0.2028, 0.7529], ["O", 0.4052, 0.3318, 0.7554], ["Ga", 0.7979, 0.7348, 0.6321], ["O", 0.808, 0.0756, 0.7768], ["O", 0.2033, 0.5934, 0.4184], ["O", 0.0219, 0.2848, 0.0731], ["Ga", 0.0302, 0.927, 0.026], ["Ga", 0.8279, 0.5538, 0.8003], ["O", 0.5738, 0.8001, 0.3339], ["O", 0.6521, 0.1889, 0.389], ["Ga", 0.4489, 0.1788, 0.8069], ["O", 0.9253, 0.0623, 0.4114], ["O", 0.585, 0.4056, 0.6073], ["O", 0.1488, 0.6587, 0.8536], ["O", 0.432, 0.4057, 0.3281], ["O", 0.5904, 0.3994, 0.9131], ["Ga", 0.2269, 0.7631, 0.7649], ["Ga", 0.2608, 0.0664, 0.2885], ["O", 0.0308, 0.5076, 0.0576], ["Ga", 0.7781, 0.6787, 0.3551], ["Ga", 0.4982, 0.1416, 0.4271], ["Ga", 0.6444, 0.8656, 0.2013], ["Ga", 0.4197, 0.5494, 0.4085], ["O", 0.7931, 0.8695, 0.7126], ["O", 0.8524, 0.239, 0.5888], ["O", 0.959, 0.7636, 0.0284], ["Ga", 0.2483, 0.1904, 0.5326], ["Ga", 0.2824, 0.3093, 0.2939], ["O", 0.5826, 0.8578, 0.5979], ["O", 0.7619, 0.601, 0.9502], ["Ga", 0.0628, 0.572, 0.7135], ["O", 0.2921, 0.9064, 0.272], ["O", 0.3799, 0.1728, 0.3249], ["O", 0.9038, 0.0189, 0.0725], ["O", 0.0347, 0.0143, 0.6494], ["O", 0.4572, 0.8077, 0.1341], ["Ga", 0.4306, 0.3647, 0.5975], ["Zr", 0.2223, 0.2109, 0.0493], ["O", 0.3602, 0.3036, 0.1252], ["O", 0.9382, 0.6591, 0.3579], ["O", 0.5284, 0.1626, 0.9519], ["Ga", 0.3122, 0.8898, 0.1027], ["O", 0.2038, 0.1983, 0.685], ["O", 0.7651, 0.5372, 0.4406], ["Ga", 0.0289, 0.7806, 0.3056], ["Ga", 0.6204, 0.3612, 0.7554], ["Zr", 0.6511, 0.0001, 0.7118], ["O", 0.1198, 0.6909, 0.2119], ["O", 0.1765, 0.8423, 0.0355], ["O", 0.7476, 0.7087, 0.2049], ["O", 0.918, 0.6579, 0.7116], ["O", 0.0101, 0.9129, 0.2273]]}, "run_times": ["r²SCAN and HSE06 on the channel's crystal in our DFT code (8 atoms): 8 s on 16 vCPUs (Intel Xeon).", "melt, quench and vibrations of the glass with PET-MAD, 6 runs (120 atoms): 2,066 to 2,532 s each on 4 vCPUs (AMD EPYC).", "r²SCAN relaxation of the glass in our DFT code, 6 runs (120 atoms): 149 to 357 s each on 16 vCPUs (AMD EPYC, Intel Xeon).", "levels of the glass in our DFT code, once with HSE06 and twice with dielectric-dependent PBE0, 6 runs (120 atoms): 392 to 522 s each on 16 vCPUs (AMD EPYC).", "melt and quench of the insulator on the channel with PET-MAD, 10 runs (292 atoms): 1,098 to 2,072 s each on 16 vCPUs (AMD EPYC).", "r²SCAN relaxation of the stack in our DFT code, 10 runs (388 atoms): 188 to 617 s each on 16 vCPUs (AMD EPYC, Intel Xeon)."]}